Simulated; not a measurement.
{"formula": "C12H4Cl4S4", "space_group": "P2_1/c", "property": "effective masses", "method": {"name": "r²SCAN+rVV10 without spin–orbit coupling or phonons, as the bare bands' conductivity masses, averaged over each edge's carriers at 300 K", "program": "The DFT code and BoltzTraP2 26.3.1"}, "notes": ["A carrier's mass is the harmonic mean over directions.", "The distance to the next band is the least at one k-point, among the states within 0.1 eV of the edge.", "A density-of-states mass gives the effective density of states at 300 K, and can lie under the conductivity mass where a band isn't parabolic.", "The remaining notes are on the crystal's structure and ground state.", "In a crystal of molecules, the gap in r²SCAN+rVV10 was typically 35 to 45% narrower than by G₀W₀ in our tests."], "structure": {"cell": {"a": 4.12, "b": 13.883, "c": 12.149, "beta": 94.09}, "sites": [["C", "4e", 0.0389, 0.1357, 0.0868], ["C", "4e", 0.1474, 0.0643, 0.1642], ["C", "4e", 0.1453, 0.2309, 0.1039], ["C", "4e", 0.3498, 0.2437, 0.6952], ["C", "4e", 0.3524, 0.0919, 0.2558], ["C", "4e", 0.4508, 0.187, 0.2715], ["H", "4e", 0.3912, 0.7065, 0.157], ["H", "4e", 0.431, 0.17, 0.706], ["S", "4e", 0.0197, 0.5573, 0.6527], ["S", "4e", 0.258, 0.6109, 0.5216], ["Cl", "4e", 0.024, 0.1773, 0.5142], ["Cl", "4e", 0.4976, 0.0102, 0.3549]], "relaxed_in": "r²SCAN+rVV10", "starting_structure": "a measured one from the Crystallography Open Database"}, "values": {"electron_mass_mₑ": 24, "electron_masses_by_direction_mₑ": {"at 7° from the normal to the bc plane": 14, "along b": 32, "at 7° from c": 42}, "electron_density_of_states_mass_mₑ": 12, "effective_density_of_conduction_states_at_300_K_per_cm3": 9.9e+20, "conduction_bottom_at": "Γ", "distance_to_the_next_conduction_band_eV": 0.0, "hole_mass_mₑ": 11, "hole_masses_by_direction_mₑ": {"along b": 7.6, "along c": 8.9, "normal to the bc plane": 36}, "hole_density_of_states_mass_mₑ": 8.6, "effective_density_of_valence_states_at_300_K_per_cm3": 6.3e+20, "valence_top_at": "Γ", "distance_to_the_next_valence_band_eV": 0.0}, "ground_state": {"method": "r²SCAN+rVV10", "program": "dft", "energy_above_hull_meV_per_atom": 248, "magnetic_order": "none"}, "notes_on_the_results": {"notes": ["The interpolation failed our checks on a uniform k-mesh of 90 points, so these masses are from one of 240, with any finer points near the band edges."], "on_the_method": {"known_error": "We have no test on crystals of molecules or on bands as narrow as its electrons' and holes', whose masses depend strongly on the functional, and whose real carriers often hop as small polarons."}}, "run_times": {"this_property": ["r²SCAN+rVV10 single point with band energies, 10 runs (48 atoms, 20 k-points): from 10 s (bands at 32 k-points) to 96 s (bands at 480 k-points) on 16 vCPUs, summing to 8.6 min.", "BoltzTraP2, band interpolation and Boltzmann transport, 2 runs (48 atoms, 8 bands): 3 s (117 irreducible k-points) and 8 s (1,024 irreducible k-points) on 4 vCPUs (Intel Xeon).", "Together these used 2.3 vCPU-hours."]}}